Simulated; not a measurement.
{"material": "amorphous Si₈₀H₁₅C₅ at 2.215 g/cm³", "family": "covalent amorphous films", "design": {"base": "Si", "second": "C", "second_percent": 5, "third": "H", "third_percent": 15, "fourth": null, "fourth_percent": 0, "packing": 97}, "nominal_atomic_percent": {"C": 5.0, "H": 15.0, "Si": 80.0}, "method": "One cell of this glass, which learned potentials quenched from the melt and DFT then relaxed. One cell's values scatter about the glass's. Springs hindered gas molecules from forming while it was hot, and where there is Si they also hinder any O from bonding to C or H. The density is an input. So fast a quench leaves far more dangling bonds than a real film has, and the composition may really crystallise or unmix. VASP then calculated the cells in r²SCAN+rVV10 at one k-point, without spin. A cell counts as relaxed if no force is over 0.15 eV/Å. A learned potential proposes how the ions follow a strain or a field, and directions in which it slides are pinned. That can leave one cell's modulus a fifth too high. The moduli are Voigt's averages, an upper bound. Neighbours are counted within 0.4 Å of the sum of their covalent radii but not across four-membered rings, and their means are over the atoms other than hydrogen. The mean bond length averages each kind of bond's median, and leaves out bonds to hydrogen. The formation energy is from the elements' crystals and molecules, whose runs had their own cutoff and k-meshes, with no correction. The electrons' responses are plain r²SCAN's. The spectrum is of independent electrons on a finer mesh, with the empty bands raised by HSE06's shift. The index is at 633 nm, from ε∞ in a finite field, with that spectrum's dispersion. A defect's absorption can pull a cell's index below √ε∞.", "check_against_measurements": {"summary": "Against measurements on deposited films, at their measured densities, this method's mean error, and its root-mean-square error in a change, were: Young's modulus 15% high and 31% (9 cases, and 4 with no value); index 31% high and 76% (10 cases, and 7 with no value); dielectric constant κ 4% low and 23% (13 cases, and 1 with no value). Over amorphous materials of all sorts, they were 1% high and 2% for 50 bond lengths, and 1% high and 13% for 53 coordination numbers. The index did no better than predicting no change. No formation energy or thermal conductivity was compared.", "properties": {"Young's modulus": {"bar": "missed, with an error in a change of 31%, against a bar of 22% and 143% for predicting no change", "least_change_taken_as_resolved": "37%"}, "dielectric constant κ": {"bar": "missed, with an error in a change of 23%, against a bar of 15% and 40% for predicting no change", "least_change_taken_as_resolved": "27%"}, "mean bond length": {"bar": "missed, with an error in a change of 2.7% among films, against a bar of 2% and 22% for predicting no change", "least_change_taken_as_resolved": "4%"}, "mean coordination number": {"bar": "missed, with an error in a change of 13% (15% among films), against a bar of 10% and 69% for predicting no change", "least_change_taken_as_resolved": "17%"}}, "failed": {"refractive index": "an error in a change of 76%, against a bar of 3.5% and 18% for predicting no change"}}, "atoms_in_the_cell": {"C": 6, "H": 16, "Si": 89}, "density_g_per_cm3": 2.215, "youngs_modulus_gpa": 98.126, "mean_coordination": 3.968, "mean_bond_length_angstrom": 2.293, "formation_energy_ev_per_atom": 0.222, "pressure_gpa": 1.82, "bulk_modulus_gpa": 68.641, "shear_modulus_gpa": 38.885, "electronic_dielectric_constant": 13.013, "hse06_gap_between_levels_at_gamma_ev": 0.645, "failures": [], "structure_from_the_learned_potential": {"cubic_cell_side_angstrom": 12.472, "positions_angstrom": {"C": [[11.812, 1.827, 6.886], [12.453, 11.252, 12.203], [0.532, 9.626, 2.502], [2.375, 0.959, 6.19], [10.285, 9.141, 12.035], [0.817, 8.295, 12.135]], "H": [[2.405, 10.052, 0.871], [10.672, 2.666, 2.053], [9.9, 1.126, 11.074], [9.645, 3.244, 12.127], [10.93, 11.316, 2.001], [7.184, 2.611, 11.912], [10.223, 9.01, 0.645], [8.848, 2.122, 1.72], [9.601, 9.946, 11.753], [8.945, 5.277, 11.095], [8.263, 5.094, 2.648], [8.313, 9.098, 9.585], [10.556, 5.942, 9.679], [11.609, 11.919, 11.973], [7.89, 7.41, 11.995], [9.922, 8.225, 11.567]], "Si": [[11.955, 5.569, 10.037], [4.422, 11.795, 9.377], [9.012, 3.068, 8.528], [10.31, 10.741, 3.373], [4.183, 2.628, 11.247], [10.037, 11.504, 6.967], [3.262, 10.604, 11.046], [10.987, 5.675, 1.172], [8.25, 0.39, 6.326], [3.952, 10.371, 3.729], [7.019, 9.733, 9.177], [11.833, 4.908, 5.541], [7.113, 12.157, 1.967], [4.272, 8.125, 3.965], [4.794, 11.641, 2.019], [0.702, 11.854, 9.011], [1.594, 8.379, 8.841], [7.146, 7.19, 0.799], [5.193, 2.244, 7.494], [1.006, 6.237, 8.41], [9.248, 4.646, 12.405], [12.187, 9.686, 9.119], [1.678, 10.695, 3.638], [10.172, 7.068, 2.908], [11.348, 11.897, 5.057], [10.455, 1.905, 9.924], [6.962, 7.554, 6.311], [6.751, 12.018, 9.804], [0.808, 6.676, 6.137], [8.878, 2.177, 4.909], [12.131, 8.674, 5.785], [11.334, 0.558, 8.197], [2.742, 4.79, 8.86], [3.142, 7.152, 5.75], [7.462, 4.929, 1.391], [2.38, 1.518, 12.31], [4.062, 1.322, 5.578], [1.46, 12.05, 11.273], [9.245, 7.193, 6.872], [12.316, 3.24, 10.34], [7.871, 1.772, 2.786], [3.284, 5.139, 1.935], [3.759, 1.572, 9.214], [7.154, 11.193, 5.205], [8.049, 10.415, 3.173], [2.12, 11.878, 7.109], [4.072, 2.328, 3.401], [4.908, 11.672, 5.335], [11.012, 3.446, 7.269], [9.857, 5.952, 4.946], [8.28, 5.176, 7.802], [4.608, 4.501, 7.533], [0.175, 6.518, 12.126], [11.848, 3.575, 1.962], [0.763, 10.674, 5.706], [1.633, 8.819, 1.269], [5.002, 10.462, 0.07], [3.549, 4.899, 11.014], [2.595, 4.046, 3.846], [5.098, 8.131, 0.505], [10.533, 9.178, 7.421], [0.134, 11.261, 1.601], [5.969, 2.005, 0.078], [7.283, 1.358, 8.19], [5.357, 7.93, 9.242], [4.222, 10.661, 7.331], [0.335, 3.283, 4.152], [12.02, 9.547, 11.499], [6.421, 7.182, 4.095], [6.116, 4.875, 4.217], [11.233, 1.735, 5.086], [1.705, 2.737, 8.86], [11.6, 8.829, 3.487], [6.194, 6.131, 8.012], [6.027, 3.206, 2.292], [8.115, 4.385, 5.482], [4.265, 7.122, 11.111], [4.053, 5.031, 5.383], [1.11, 0.392, 2.966], [3.601, 8.457, 7.684], [6.576, 12.182, 12.142], [1.155, 2.189, 6.655], [6.592, 9.743, 6.899], [8.05, 8.107, 2.696], [1.875, 4.989, 0.127], [3.413, 7.436, 1.97], [0.663, 3.041, 0.076], [3.135, 0.812, 1.917], [2.338, 8.432, 10.964]]}}, "structure_relaxed_by_dft": {"cubic_cell_side_angstrom": 12.472, "positions_angstrom": {"C": [[11.936, 1.813, 6.796], [12.449, 11.273, 12.23], [0.532, 9.607, 2.516], [2.386, 0.922, 6.196], [10.273, 9.147, 12.077], [0.831, 8.315, 12.128]], "H": [[2.443, 10.022, 0.911], [10.542, 2.746, 1.962], [9.964, 1.13, 10.994], [9.672, 3.339, 11.989], [10.874, 11.348, 2.038], [7.255, 2.487, 12.014], [10.208, 9.045, 0.696], [8.801, 2.175, 1.696], [9.575, 9.937, 11.772], [8.822, 5.333, 10.968], [8.295, 5.074, 2.543], [8.339, 9.093, 9.41], [10.586, 5.893, 9.661], [11.595, 11.945, 12.025], [7.825, 7.499, 11.936], [9.923, 8.209, 11.633]], "Si": [[11.99, 5.576, 10.047], [4.451, 11.782, 9.429], [9.037, 3.032, 8.485], [10.277, 10.729, 3.386], [4.242, 2.646, 11.351], [10.044, 11.527, 7.012], [3.26, 10.615, 11.08], [10.904, 5.757, 1.049], [8.324, 0.454, 6.31], [3.957, 10.368, 3.747], [7.001, 9.73, 9.179], [11.703, 4.923, 5.453], [7.092, 12.223, 1.994], [4.228, 8.121, 3.972], [4.774, 11.65, 2.025], [0.763, 11.833, 9.03], [1.592, 8.366, 8.817], [7.121, 7.196, 0.748], [5.224, 2.265, 7.544], [1.025, 6.211, 8.402], [9.172, 4.715, 12.275], [12.191, 9.681, 9.136], [1.673, 10.662, 3.679], [10.112, 7.096, 2.842], [11.344, 11.792, 5.116], [10.543, 1.924, 9.868], [6.895, 7.635, 6.277], [6.799, 12.012, 9.82], [0.759, 6.592, 6.135], [9.091, 2.238, 4.921], [12.056, 8.579, 5.79], [11.411, 0.558, 8.161], [2.779, 4.795, 8.878], [3.097, 7.148, 5.756], [7.425, 4.923, 1.316], [2.407, 1.537, 12.387], [4.095, 1.309, 5.663], [1.471, 12.075, 11.317], [9.176, 7.241, 6.857], [12.363, 3.26, 10.428], [7.845, 1.867, 2.803], [3.442, 5.053, 1.917], [3.862, 1.584, 9.32], [7.213, 11.25, 5.204], [8.018, 10.436, 3.161], [2.108, 11.802, 7.067], [4.087, 2.286, 3.478], [4.948, 11.646, 5.36], [10.7, 3.179, 6.743], [9.766, 6.027, 4.888], [8.284, 5.159, 7.752], [4.61, 4.512, 7.526], [0.207, 6.527, 12.125], [11.71, 3.658, 1.843], [0.752, 10.529, 5.734], [1.645, 8.792, 1.282], [5.01, 10.45, 0.086], [3.543, 4.905, 11.057], [2.575, 4.009, 3.837], [5.061, 8.127, 0.541], [10.505, 9.185, 7.463], [0.14, 11.252, 1.625], [6.01, 1.949, 0.199], [7.3, 1.348, 8.198], [5.369, 7.911, 9.256], [4.181, 10.683, 7.381], [0.263, 3.478, 3.928], [12.009, 9.562, 11.521], [6.387, 7.202, 4.078], [6.071, 4.904, 4.209], [11.672, 1.586, 4.877], [1.798, 2.716, 9.112], [11.567, 8.812, 3.474], [6.201, 6.154, 7.96], [5.97, 3.307, 2.368], [8.068, 4.416, 5.434], [4.251, 7.132, 11.126], [4.003, 5.027, 5.388], [1.07, 0.344, 3.027], [3.616, 8.449, 7.687], [6.585, 12.144, 12.155], [1.248, 1.939, 7.076], [6.564, 9.837, 6.891], [7.994, 8.134, 2.647], [1.892, 5.017, 0.195], [3.382, 7.379, 1.984], [0.682, 3.064, 0.128], [3.099, 0.807, 1.996], [2.333, 8.45, 10.939]]}}, "run_times": ["melt and quenches on learned NEPs in LAMMPS, and an anneal on PET-MAD-S 1.6, 6 runs (110 to 115 atoms): 5,426 to 6,006 s each on 4 vCPUs (AMD EPYC).", "r²SCAN+rVV10 relaxation in VASP, 6 runs (110 to 115 atoms): 467 to 997 s each on 16 vCPUs (AMD EPYC, Intel Xeon).", "r²SCAN response to a field in VASP, 4 runs (110 to 115 atoms): 1,553 to 2,726 s each on 16 vCPUs (AMD EPYC).", "r²SCAN+rVV10 force constants in VASP, 4 runs (110 to 115 atoms): 657 to 1,282 s each on 16 vCPUs (AMD EPYC).", "r²SCAN+rVV10 elastic constants in VASP, 6 runs (110 to 115 atoms): 757 to 1,600 s each on 16 vCPUs (AMD EPYC, Intel Xeon).", "HSE06 levels in VASP, 4 runs (110 to 115 atoms): 99 to 153 s each on 16 vCPUs (AMD EPYC, Intel Xeon).", "r²SCAN optical spectrum in VASP, 4 runs (110 to 115 atoms): 728 to 1,212 s each on 16 vCPUs (AMD EPYC)."]}